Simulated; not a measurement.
{"formula": "NaCa3RuO6", "space_group": "R-3c", "property": "altermagnetism and spin splitting", "method": {"name": "r²SCAN", "program": "dft", "known_error": "Its classing of a given order agreed with a second analysis for all 137 antiferromagnets in our tests, and r²SCAN overstated the largest splitting by 40% in the one metal that we set against photoemission (Yang et al., arXiv:2405.12575)."}, "notes": ["A mean splitting is over a k-mesh with points where symmetry allows no splitting, which in our tests made it typically 5% too low, and can hide most of a small one.", "The remaining notes are on the crystal's structure and ground state.", "r²SCAN can choose the wrong magnetic order, or give one to a crystal that really has none."], "caution": "The crystal's structure or ground state is in some doubt; see the notes after the results.", "structure": {"cell": {"a": 9.209, "c": 11.133}, "sites": [["Na", "6a", 0, 0, 0.25], ["Ca", "18e", 0.3557, 0, 0.25], ["Ru", "6b", 0, 0, 0], ["O", "36f", 0.0309, 0.1886, 0.3999]], "relaxed_in": "r²SCAN", "starting_structure": "a calculated one from the Materials Project"}, "values": {"is_altermagnet": true, "largest_spin_moment_within_a_sphere_μB": 1.55, "wave_type": "g", "mean_splitting_in_the_top_1_eV_of_filled_states_eV": 0.011, "mean_splitting_in_the_bottom_1_eV_of_empty_states_eV": 0.007, "largest_splitting_in_those_filled_states_eV": 0.094, "is_clearly_below_other_sorts_of_order": true, "best_other_order_less_best_altermagnet_meV_per_magnetic_atom": 13}, "ground_state": {"method": "r²SCAN", "program": "dft", "energy_above_hull_meV_per_atom": 0, "magnetic_order": "antiferromagnetic"}, "notes_on_the_results": {"notes": ["In the calculated order, spins are opposed in all of the Ru–Ru pairs at 5.57 Å and in all at 5.63 Å. The real crystal's pattern can be another.", "It is an altermagnet, of g-wave type. No translation or inversion takes one spin's atoms to the other's, but a twofold rotation does. So the two spins' bands are split, with a sign that changes across four surfaces through Γ. Of the orders that were searched, the best that isn't an altermagnet lies 13 meV per Ru higher. That compares the best order of each sort on the structure and k-points of the search's rougher runs, and so leaves out what each gains by relaxing. An order that alternates from cell to cell is no altermagnet. For each of the 3 distinct ways to double the cell, the one that is most like this order was also run, with no atom moved from this order's own relaxed structure. The lowest of those, which alternates across the (021) planes, lies 13 meV per Ru higher. The energy that is given for the best other order counts the lowest of the doubled cells too.", "The splittings leave out spin–orbit coupling, and are between each band and the same band of the other spin at its k-point. The largest splitting found in the top 1 eV of the filled states is 0.094 eV, between −1.03 and −0.93 eV from the valence top, at a point near k = (0.43, 0.29, 0.25). Bands are paired in order of energy, which understates a splitting where they cross. Here k is in the reciprocal axes of the conventional cell.", "The remaining notes are on the crystal's structure and ground state.", "Without a U, the gap in r²SCAN of a compound with moments on an open d shell can be several times too narrow.", "The ground state leaves out spin–orbit coupling, which is strong on Ru, and can change or remove the moments, and with them the order and any gap."]}, "run_times": {"this_property": ["r²SCAN single point, 4 runs (spin-polarised): from 14 s (22 atoms, 128 k-points) to 65 s (44 atoms, 64 k-points) on 16 vCPUs (AMD EPYC), summing to 2.9 min."]}}